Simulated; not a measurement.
{"material": "amorphous Zr₂Al₂O₇", "defect": "interstitial Ag", "method": "These results are calculated by density functional theory, in the hybrid HSE06 unless a key names another functional. The film is modelled by 6 periodic cells, with no surface, which were chosen from 8 for a low energy and a wide gap. First the learned potential PET-MAD-S 1.6 quenched them from the melt at about 60 K/ps, with springs to keep hot anions from pairing. r²SCAN then aged each by keeping whichever of over 100 local disturbances lowered it, and r²SCAN+rVV10 relaxed it to zero stress. Plain r²SCAN then relaxed its atoms once more. Each site is a random hollow of a cell. The film only relaxes about the defect, and isn't melted or annealed with it, so an impurity that was there during growth may be bonded otherwise. The search can move the defect by a bond or more, and to another place at each charge. Our plane-wave PAW DFT code relaxed each charge at fixed volume and spin, first in r²SCAN (500 eV) from distorted starts and from the neighbouring charges' structures, and then in HSE06 (450 eV) from the best of those, and at some sites also from the bond that two holes make in the cell with nothing added, at Γ. Spin–orbit coupling and zero-point motion are left out. Charged cells have Kumagai and Oba's correction, and vertical levels that of Gake et al., both in our own code, with the film's dielectric constants from perturbation theory in r²SCAN, at Γ in one to three of its cells. A carrier that is trapped away from the defect gets a point charge of its own, even in a neutral cell. Where such a neutral has one pair and no spin, the defect's point charge is shifted by the dipole of the ions' moves. With a distant carrier the correction is rough, and can be off by more than the error stated below.", "known_error": "In our tests, mostly on vacancies, H and main-group guests in oxides and nitrides, a site's thermodynamic level in HSE06 moved by 0.05 eV in VASP at the same structures (root mean square), by 0.2 in a cell four times as large, and by 0.2 with 60% more starts, which moved a mean of six sites by 0.1. Most hardly moved, and a few by 1 eV or more. Those starts moved HSE06's vertical levels by 0.4 eV, and formation energies in both HSE06 and r²SCAN by 0.2, apart from two sites in Si₃N₄. Where we compared them, HSE06's gaps of such cells lay from about 1.5 eV under measured ones (SiO₂ and AlN) to about 1 over (Nb₂O₅), so whether a level near an edge is in a real film's gap isn't settled.", "check_against_measurements": "In HSE06, eleven vertical levels in amorphous oxides were 0.9 eV from measured absorption, photoemission and detrapping energies (root mean square), which misses our bar of 0.6, though an absorption also has the attraction that these leave out. The error in a change was 1.2 eV, against 2.1 for predicting none. HSE06's thermodynamic levels in two silicate glasses failed against redox potentials in melts: under 80% of pairs were in order, and changes were worse than predicting none. A melt compensates each charge and these cells don't, and the errors follow the defect's charge, by about 1 eV for each unit.", "definitions": "A level is the Fermi level at which two relaxed charges are equal in energy, whatever barrier lies between them. A vertical level keeps the atoms of its first charge, and has no attraction between electron and hole. Each method's edges are its own highest filled and lowest empty levels of the same cell with nothing added. They can be tail states, and they and the film's own traps can lie on the miscoordinated atoms that a fast quench leaves. U is the level at which a charge gains an electron less that at which it loses one. It is given only at sites where every carrier is on or beside the defect, and the spin on the Ag changes in both steps with no bond between anions made or broken, so its mean needn't be the difference of the mean levels. A carrier counts as spread if under about half of it lies in a sphere of 15 atoms' volume. So small a cell can't hold a shallow, hydrogen-like state. A state with no unpaired electron is spin-restricted. Each method has its own state of each charge, which is the lowest that it found before any correction, except that one with a spread carrier has to be 0.7 eV lower to count, and one with a carrier trapped elsewhere 0.5 eV. Charges that weren't tried can be lower, as the film itself can trap further carriers. A bond is any contact within 0.45 Å of the covalent radii's sum that no third atom bridges at over 80°. But two cations, or two anions, that have two N or O neighbours in common count as bonded only if they share a filled orbital near the gap. Formation energies have the Fermi level at the method's own valence edge, and exchange atoms with fcc Ag. They leave out what the glass itself gained, where undoing the defect shows a gain. If the Ag held all the change, its formal valence would be the charge. An atom's spin or share is that in its Voronoi cell. Where a state lists contacts between the film's cations, two that have an N or O neighbour in common appear only if they share a filled orbital near the gap. A real bond can be missing from that list.", "charges_tried": ["+3", "+2", "+1", "0", "−1"], "site": "4 of 6", "place_angstrom": [10.62, 7.54, 2.7], "the_host_cells_atoms_by_number_of_bonds_in_r2scan": {"Al": {"4": 10, "5": 8, "6": 2}, "O": {"2": 2, "3": 54, "4": 13, "5": 1}, "Zr": {"5": 1, "6": 8, "7": 10, "8": 1}}, "structure_before_relaxing_made_from_the_r2scan_host": {"lattice_angstrom": [[10.825, 0.363, -0.146], [0.36, 10.8, 0.11], [-0.147, 0.114, 10.931]], "positions_angstrom": {"Al1": [8.62, 1.6, 8.9], "Al2": [7.58, 10.21, 0.3], "Al3": [9.9, 3.07, 6.56], "Al4": [7.28, 7.01, 9.49], "Al5": [2.55, 7.29, 1.94], "Al6": [4.23, 2.61, 1.33], "Al7": [7.4, 5.77, 1.21], "Al8": [0.47, 0.32, 7.69], "Al9": [0.63, 0.97, 4.49], "Al10": [3.41, 1.1, 4.15], "Al11": [5.43, 6.5, 3.53], "Al12": [4.3, 4.5, 7.26], "Al13": [2.96, 9.18, 3.81], "Al14": [6.0, 3.12, 3.83], "Al15": [-0.04, 1.85, 0.77], "Al16": [7.26, 8.46, 2.86], "Al17": [5.66, 9.37, 5.38], "Al18": [8.4, 4.58, 8.65], "Al19": [2.14, 2.72, 6.81], "Al20": [8.94, 8.15, 7.1], "O21": [10.21, 2.54, 4.97], "O22": [6.53, 9.32, 1.5], "O23": [3.67, 8.76, 9.24], "O24": [0.43, 10.71, 1.55], "O25": [4.21, 10.71, 0.08], "O26": [4.81, 0.51, 8.17], "O27": [4.79, 2.16, 4.75], "O28": [2.15, 1.82, 5.27], "O29": [8.53, 4.0, 7.0], "O30": [3.69, 6.69, 3.3], "O31": [4.61, 6.11, 6.29], "O32": [0.76, 6.1, 5.64], "O33": [2.18, 10.78, 3.63], "O34": [6.29, 4.76, 0.22], "O35": [-0.23, 4.74, 3.29], "O36": [3.4, 4.2, 1.33], "O37": [8.05, 9.9, 3.7], "O38": [4.32, 10.17, 4.61], "O39": [8.63, 4.89, 4.64], "O40": [10.26, 11.22, 3.91], "O41": [4.17, 5.38, 8.77], "O42": [3.5, 7.03, 0.4], "O43": [6.34, 9.62, 10.0], "O44": [1.32, 6.0, 1.52], "O45": [7.97, 8.26, 8.53], "O46": [9.11, 2.29, 1.45], "O47": [7.23, 1.41, 7.67], "O48": [8.36, 7.0, 5.92], "O49": [5.66, 8.69, 7.03], "O50": [9.15, 9.68, 1.04], "O51": [2.59, 8.17, 5.22], "O52": [3.8, 2.76, 7.63], "O53": [1.46, 5.86, 9.66], "O54": [1.82, 1.6, 0.18], "O55": [6.36, 6.85, 2.08], "O56": [3.65, 8.99, 2.11], "O57": [10.57, 7.65, 7.48], "O58": [10.7, 8.15, 10.39], "O59": [1.82, 1.35, 8.07], "O60": [0.53, 3.49, 7.22], "O61": [8.59, 10.71, 9.57], "O62": [8.31, 6.47, 10.85], "O63": [1.35, 8.34, 2.83], "O64": [5.57, 7.18, 9.95], "O65": [4.28, 2.88, 10.47], "O66": [8.04, 4.44, 2.07], "O67": [5.87, 3.84, 6.74], "O68": [10.41, 8.63, 4.76], "O69": [6.79, 1.08, 0.3], "O70": [8.05, 3.19, 9.64], "O71": [8.78, 9.86, 6.69], "O72": [3.44, 1.49, 2.39], "O73": [2.33, 7.25, 7.62], "O74": [7.53, 2.31, 4.31], "O75": [1.0, 10.54, 6.13], "O76": [5.95, 4.93, 4.22], "O77": [0.12, 3.72, 0.63], "O78": [2.59, 4.58, 6.71], "O79": [10.08, 1.5, 10.01], "O80": [9.78, 1.59, 7.48], "O81": [2.48, 4.45, 4.0], "O82": [8.9, 7.62, 2.83], "O83": [6.11, 8.03, 4.27], "O84": [0.55, 2.24, 2.78], "O85": [1.88, 9.37, 0.04], "O86": [9.94, 5.39, 8.88], "O87": [7.17, 5.76, 8.25], "O88": [0.75, 9.53, 8.53], "O89": [5.77, 2.88, 2.13], "O90": [6.55, 10.82, 5.9], "Zr91": [4.49, 7.41, 8.03], "Zr92": [0.79, 5.48, 7.75], "Zr93": [1.76, 7.99, 9.61], "Zr94": [8.18, 0.37, 4.97], "Zr95": [7.35, 2.85, 0.66], "Zr96": [2.52, 10.81, 1.46], "Zr97": [4.41, 5.19, -0.19], "Zr98": [9.41, 3.4, 3.21], "Zr99": [10.46, 10.26, 10.58], "Zr100": [5.48, 1.82, 6.74], "Zr101": [9.79, 6.57, 4.32], "Zr102": [1.53, 4.06, 2.33], "Zr103": [7.21, 5.27, 6.0], "Zr104": [2.76, 5.99, 5.14], "Zr105": [10.26, 9.55, 2.82], "Zr106": [10.56, 6.12, 10.76], "Zr107": [4.77, 8.91, 11.19], "Zr108": [3.39, 1.39, 9.45], "Zr109": [0.95, 8.51, 6.37], "Zr110": [7.04, 10.16, 8.16], "Ag111": [10.62, 7.54, 2.7]}}, "gap_in_hse06_ev": 5.17, "gap_in_r2scan_ev": 4.0, "levels": [{"charges": "+3/+2", "above_valence_edge_in_hse06_ev": 0.72, "below_conduction_edge_in_hse06_ev": 4.45, "above_valence_edge_in_r2scan_ev": -0.45}, {"charges": "+2/+1", "above_valence_edge_in_hse06_ev": 0.62, "below_conduction_edge_in_hse06_ev": 4.55, "above_valence_edge_in_r2scan_ev": 0.14}, {"charges": "+1/0", "above_valence_edge_in_hse06_ev": 3.93, "below_conduction_edge_in_hse06_ev": 1.24, "above_valence_edge_in_r2scan_ev": 3.18}, {"charges": "0/−1", "above_valence_edge_in_hse06_ev": 3.75, "below_conduction_edge_in_hse06_ev": 1.42, "above_valence_edge_in_r2scan_ev": 2.99}, {"charges": "+3/+1", "above_valence_edge_in_hse06_ev": 0.67, "below_conduction_edge_in_hse06_ev": 4.5, "above_valence_edge_in_r2scan_ev": -0.16}, {"charges": "+1/−1", "above_valence_edge_in_hse06_ev": 3.84, "below_conduction_edge_in_hse06_ev": 1.33, "above_valence_edge_in_r2scan_ev": 3.08}], "vertical_levels": [{"from_charge": "+3", "to_charge": "+2", "above_valence_edge_in_hse06_ev": 4.61, "below_conduction_edge_in_hse06_ev": 0.56}, {"from_charge": "+2", "to_charge": "+1", "above_valence_edge_in_hse06_ev": 1.69, "below_conduction_edge_in_hse06_ev": 3.48}, {"from_charge": "+1", "to_charge": "0", "above_valence_edge_in_hse06_ev": 5.0, "below_conduction_edge_in_hse06_ev": 0.17}, {"from_charge": "0", "to_charge": "+1", "above_valence_edge_in_hse06_ev": 2.73, "below_conduction_edge_in_hse06_ev": 2.44}, {"from_charge": "0", "to_charge": "−1", "above_valence_edge_in_hse06_ev": 4.89, "below_conduction_edge_in_hse06_ev": 0.28}, {"from_charge": "−1", "to_charge": "0", "above_valence_edge_in_hse06_ev": 2.57, "below_conduction_edge_in_hse06_ev": 2.6}], "u_by_charge_in_hse06_ev": {"+1": 3.31, "0": -0.18}, "gained_by_the_glass_itself_in_r2scan_ev": 0.08, "states_in_hse06": [{"charge": "+3", "unpaired_electrons": 0, "carriers": "on or beside the defect", "lowest_of_the_charges_tried_at_fermi_levels": "below 0.67 eV", "formation_energy_in_r2scan_ev": 0.58, "correction_included_in_hse06_ev": 1.8, "bonds_of_the_added_Ag": "O at 2.17, O at 2.20, O at 2.23, O at 2.41, O at 2.47 Å", "new_bonds_between_anions": ["O44–O63 at 1.48 Å"], "other_minima": [{"uncorrected_energy_over_this_in_hse06_ev": 0.25, "unpaired_electrons": 2, "carriers": "some trapped elsewhere in the film"}, {"uncorrected_energy_over_this_in_hse06_ev": 0.63, "unpaired_electrons": 0}], "unpaired_electrons_tried_in_either_method": [0, 2], "starts": {"HSE06": 4, "r²SCAN": 21}, "largest_force_ev_per_angstrom": 0.016, "relaxed_positions_of_atoms_that_moved_over_0.15_angstrom": {"Al1": [8.65, 1.58, 8.75], "Al5": [2.83, 7.21, 1.98], "Al9": [0.71, 1.1, 4.51], "Al10": [3.62, 1.34, 4.2], "Al13": [3.0, 9.34, 3.95], "Al14": [6.14, 3.27, 3.79], "Al15": [0.0, 1.88, 0.56], "Al16": [7.28, 8.71, 3.01], "O21": [10.55, 2.88, 4.98], "O24": [0.39, 10.84, 1.43], "O27": [4.92, 2.35, 4.77], "O30": [3.75, 6.54, 3.35], "O33": [1.71, 10.48, 3.55], "O34": [6.47, 4.69, 0.07], "O35": [-0.28, 4.74, 3.05], "O37": [8.24, 10.02, 3.74], "O38": [4.25, 10.36, 4.63], "O39": [8.83, 4.89, 4.68], "O40": [10.09, 11.71, 4.06], "O46": [9.22, 2.39, 1.34], "O47": [7.34, 1.34, 7.41], "O50": [9.12, 9.93, 1.09], "O51": [2.54, 8.13, 5.08], "O55": [5.85, 6.55, 1.72], "O56": [3.4, 8.91, 2.27], "O60": [0.6, 3.47, 7.42], "O63": [1.06, 7.05, 2.59], "O66": [7.92, 4.34, 2.19], "O68": [10.54, 8.71, 4.33], "O69": [6.7, 1.11, 0.42], "O74": [7.6, 2.44, 4.41], "O76": [6.09, 5.05, 4.25], "O77": [0.28, 3.7, 0.52], "O79": [10.16, 1.48, 9.81], "O80": [9.79, 1.54, 7.28], "O82": [8.24, 7.17, 2.82], "O83": [6.0, 8.16, 4.16], "O85": [1.78, 9.3, 0.15], "Zr94": [8.12, 0.53, 5.28], "Zr97": [4.59, 5.23, -0.09], "Zr101": [9.83, 6.53, 4.16], "Zr105": [10.22, 10.19, 2.9], "Zr106": [10.55, 5.97, 10.56], "Zr109": [0.87, 8.46, 6.21], "Ag111": [9.71, 7.8, 1.35]}}, {"charge": "+2", "unpaired_electrons": 1, "carriers": "on or beside the defect", "formation_energy_in_r2scan_ev": 0.13, "correction_included_in_hse06_ev": 1.0, "bonds_of_the_added_Ag": "O at 2.14, O at 2.24, O at 2.28, O at 2.42, O at 2.42 Å", "atoms_with_most_spin": [{"atom": "O63", "spin": 0.43, "from_the_added_atom_angstrom": 2.1, "bonds": "Al at 1.86, Ag at 2.14, Zr at 2.18 Å"}, {"atom": "Ag111", "spin": 0.23}, {"atom": "O44", "spin": 0.23, "from_the_added_atom_angstrom": 2.2, "bonds": "Al at 1.86, Zr at 2.17, Ag at 2.24, Zr at 2.28 Å"}], "unpaired_electrons_tried_in_either_method": [1], "starts": {"HSE06": 1, "r²SCAN": 18}, "largest_force_ev_per_angstrom": 0.021, "relaxed_positions_of_atoms_that_moved_over_0.15_angstrom": {"Al7": [7.46, 5.83, 1.42], "Al9": [0.69, 1.12, 4.5], "Al10": [3.59, 1.32, 4.19], "Al13": [3.0, 9.32, 3.89], "Al14": [6.13, 3.26, 3.77], "Al15": [0.0, 1.88, 0.54], "Al16": [7.3, 8.65, 2.98], "O21": [10.48, 2.85, 4.98], "O24": [0.39, 10.87, 1.42], "O27": [4.91, 2.33, 4.76], "O33": [1.78, 10.55, 3.54], "O34": [6.54, 4.74, 0.06], "O35": [-0.32, 4.81, 3.15], "O37": [8.25, 9.95, 3.71], "O38": [4.25, 10.33, 4.63], "O40": [10.13, 11.66, 3.99], "O46": [9.24, 2.46, 1.33], "O47": [7.27, 1.33, 7.53], "O51": [2.5, 8.17, 5.08], "O53": [1.43, 5.89, 9.5], "O55": [5.82, 6.49, 1.72], "O56": [3.5, 8.99, 2.18], "O57": [10.5, 7.62, 7.33], "O63": [1.08, 8.29, 2.42], "O65": [4.36, 2.76, 10.51], "O66": [7.88, 4.34, 2.23], "O68": [10.42, 8.67, 4.52], "O69": [6.9, 1.04, 0.54], "O77": [0.28, 3.7, 0.5], "O79": [10.18, 1.45, 9.8], "O80": [9.75, 1.54, 7.3], "O82": [8.27, 7.14, 2.78], "O83": [5.98, 8.14, 4.12], "Zr94": [8.13, 0.45, 5.16], "Zr97": [4.65, 5.3, -0.02], "Zr105": [10.36, 10.07, 2.88], "Zr106": [10.62, 5.97, 10.51], "Ag111": [10.22, 7.51, 1.65]}}, {"charge": "+1", "unpaired_electrons": 0, "carriers": "on or beside the defect", "lowest_of_the_charges_tried_at_fermi_levels": "above 0.67 eV and below 3.84 eV", "formation_energy_in_r2scan_ev": 0.26, "correction_included_in_hse06_ev": 0.39, "bonds_of_the_added_Ag": "O at 2.25, O at 2.31, O at 2.43, O at 2.45, O at 2.46, Zr at 2.84 Å", "unpaired_electrons_tried_in_either_method": [0, 2], "starts": {"HSE06": 1, "r²SCAN": 12}, "largest_force_ev_per_angstrom": 0.034, "relaxed_positions_of_atoms_that_moved_over_0.15_angstrom": {"Al7": [7.46, 5.82, 1.41], "Al9": [0.69, 1.11, 4.53], "Al10": [3.53, 1.21, 4.18], "Al15": [0.02, 1.87, 0.58], "Al16": [7.3, 8.61, 2.98], "O21": [10.45, 2.82, 4.98], "O22": [6.61, 9.16, 1.49], "O24": [0.44, 10.86, 1.43], "O33": [1.86, 10.65, 3.57], "O34": [6.52, 4.71, 0.07], "O37": [8.24, 9.91, 3.7], "O40": [10.16, 11.6, 4.0], "O46": [9.24, 2.42, 1.35], "O55": [5.81, 6.46, 1.73], "O63": [1.3, 8.38, 2.67], "O66": [7.93, 4.34, 2.2], "O68": [10.41, 8.66, 4.58], "O69": [6.89, 1.03, 0.52], "O77": [0.26, 3.69, 0.52], "O79": [10.17, 1.45, 9.84], "O80": [9.74, 1.54, 7.34], "O82": [8.25, 7.1, 2.79], "O83": [6.0, 8.09, 4.14], "Zr94": [8.11, 0.39, 5.1], "Zr97": [4.64, 5.29, -0.02], "Zr105": [10.48, 10.03, 2.88], "Zr106": [10.61, 5.99, 10.57], "Ag111": [10.19, 7.51, 1.73]}}, {"charge": "0", "unpaired_electrons": 1, "carriers": "on or beside the defect", "formation_energy_in_r2scan_ev": 3.44, "bonds_of_the_added_Ag": "O at 2.34, O at 2.37, O at 2.43, O at 2.44, O at 2.54, Zr at 2.72, Zr at 2.85 Å", "atoms_with_most_spin": [{"atom": "Ag111", "spin": 0.26}, {"atom": "Zr101", "spin": 0.23, "from_the_added_atom_angstrom": 2.8, "bonds": "O at 2.06, O at 2.07, O at 2.16, O at 2.20, O at 2.21, O at 2.31, Ag at 2.85 Å"}, {"atom": "Zr105", "spin": 0.15, "from_the_added_atom_angstrom": 2.7, "bonds": "O at 1.98, O at 2.09, O at 2.17, O at 2.17, O at 2.18, O at 2.42, Ag at 2.72, O at 2.79 Å"}], "unpaired_electrons_tried_in_either_method": [1], "starts": {"HSE06": 1, "r²SCAN": 12}, "largest_force_ev_per_angstrom": 0.031, "relaxed_positions_of_atoms_that_moved_over_0.15_angstrom": {"Al7": [7.39, 5.81, 1.42], "Al9": [0.68, 0.98, 4.67], "Al11": [5.33, 6.47, 3.4], "Al16": [7.22, 8.57, 2.99], "O21": [10.42, 2.74, 4.93], "O22": [6.61, 9.14, 1.48], "O34": [6.51, 4.69, 0.06], "O37": [8.19, 9.84, 3.72], "O40": [10.21, 11.43, 4.07], "O55": [5.7, 6.41, 1.67], "O66": [7.95, 4.33, 2.15], "O69": [6.82, 1.04, 0.48], "O77": [0.24, 3.71, 0.49], "O79": [10.18, 1.46, 9.89], "O82": [7.98, 6.97, 2.84], "O83": [5.93, 8.07, 4.16], "O84": [0.59, 2.37, 2.63], "Zr97": [4.63, 5.28, -0.03], "Zr105": [10.47, 9.88, 2.88], "Zr106": [10.6, 6.0, 10.58], "Ag111": [9.88, 7.55, 1.6]}}, {"charge": "−1", "unpaired_electrons": 0, "carriers": "on or beside the defect", "lowest_of_the_charges_tried_at_fermi_levels": "above 3.84 eV", "formation_energy_in_r2scan_ev": 6.43, "correction_included_in_hse06_ev": -0.2, "bonds_of_the_added_Ag": "O at 2.31, O at 2.37, O at 2.50, Zr at 2.69, Zr at 2.81, Zr at 2.81 Å", "unpaired_electrons_tried_in_either_method": [0], "starts": {"HSE06": 1, "r²SCAN": 16}, "largest_force_ev_per_angstrom": 0.025, "relaxed_positions_of_atoms_that_moved_over_0.15_angstrom": {"Al7": [7.24, 5.76, 1.37], "Al11": [5.49, 6.49, 3.35], "Al16": [7.13, 8.58, 3.04], "Al17": [5.51, 9.41, 5.45], "O21": [10.3, 2.67, 4.96], "O22": [6.58, 9.15, 1.49], "O34": [6.44, 4.64, 0.03], "O38": [4.2, 10.25, 4.69], "O40": [10.2, 11.36, 4.0], "O42": [3.36, 7.12, 0.3], "O50": [9.2, 9.82, 1.07], "O55": [5.51, 6.34, 1.55], "O66": [7.94, 4.34, 2.1], "O82": [7.41, 6.82, 2.93], "O83": [5.83, 8.17, 4.22], "Zr97": [4.55, 5.24, -0.03], "Zr105": [10.48, 9.74, 2.86], "Ag111": [9.45, 7.55, 1.69]}}]}